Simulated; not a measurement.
{"formula": "FeNi5", "space_group": "Cmmm", "property": "relaxed structure and formation energy", "method": {"name": "r²SCAN", "program": "dft", "known_error": "On magnetic metals in our tests, it missed measured formation enthalpies by 0.08 eV per atom and volumes by 2% on average. Its competing phases and elements may have used one too. Put on one zero, their energies agreed within 0.13 meV per atom in nine of ten, but about one magnetic run in fifty ended in another state."}, "notes": ["A learned potential took the relaxation's first steps, and DFT finished it. No distortion of lower symmetry was looked for, except any that an order of spins or orbitals brings, so the crystal may be unstable against one.", "The hull is built from a list of measured and predicted phases of these elements, in the same method. Most of those were relaxed by a learned potential and then loosely by DFT, which in a few left the potential's cell as it was.", "In our tests the cohesive energies of 22 transition metals missed by 0.4 eV per atom on average, and a compound carries its elements' errors in proportion.", "The states at the Fermi level are averaged over about 0.1 eV.", "A label such as Ni1 counts that element's sites, in the structure's order.", "The formation energy is relative to ferromagnetic bcc Fe and ferromagnetic fcc Ni.", "Our list of phases has no other structure of this formula, so none was compared.", "r²SCAN puts the magnetic metals Cr, Fe and Co too low in energy beside many of their compounds, so one that has been made can seem unstable, most of all where that element is among its competing phases. In our tests, the formation energies of CoSb, Co₂P, Zr₂Co, HfCo₂, FeGe, FeSi and Cr₃Si lay about 0.1 to 0.2 eV per atom above measured ones, but those of Pt's alloys with Cr or Fe (CrPt₃, FePt, FePt₃ and Fe₃Pt) lay about as far below.", "r²SCAN can give a metal moments that are too large, or that the real one lacks, and can choose the wrong order."], "structure": {"cell": {"a": 3.505, "b": 10.454, "c": 3.514}, "sites": [["Fe", "2a", 0, 0, 0], ["Ni", "2c", 0.5, 0, 0.5], ["Ni", "4i", 0, 0.335, 0], ["Ni", "4j", 0, 0.1676, 0.5]], "relaxed_in": "r²SCAN", "before_relaxation": {"source": "a calculated one from the Alexandria database", "space_group": "Cmmm", "cell": {"a": 3.525, "b": 10.559, "c": 3.55}, "sites": [["Fe", "2a", 0, 0, 0], ["Ni", "2c", 0.5, 0, 0.5], ["Ni", "4i", 0, 0.3353, 0], ["Ni", "4j", 0, 0.1672, 0.5]]}}, "values": {"formation_energy_eV_per_atom": -0.085, "energy_above_hull_meV_per_atom": 3, "cohesive_energy_eV_per_atom": 4.74, "band_gap_eV": 0.0, "states_at_fermi_level_per_eV_per_atom": 0.61, "unenhanced_sommerfeld_coefficient_mJ_per_K2_per_mol_of_atoms": 1.45, "density_g_per_cm3": 9.01, "volume_Å3_per_atom": 10.73, "magnetic_order": "ferromagnetic", "kind_of_order_is_decided_in_this_method": true, "net_moment_μB_per_formula_unit": 6.64, "dimensions_of_bonding": 3, "is_polar": false, "nearest_neighbours_Å": {"Fe–Ni": 2.46, "Ni–Ni": 2.46}, "neighbours": {"Fe": "12 Ni (4 at 2.46 and 8 at 2.48 Å) [cuboctahedron]", "Ni1": "8 Ni (4 at 2.46 and 4 at 2.48 Å) and 4 Fe at 2.48 Å [cuboctahedron]", "Ni2": "2 Fe at 2.46 Å and 10 Ni (2 at 2.46, 6 at 2.48 and 2 at 2.50 Å) [cuboctahedron]", "Ni3": "10 Ni (2 at 2.46 and 8 at 2.48 Å) and 2 Fe at 2.48 Å [cuboctahedron]"}, "shortest_distances_of_other_pairs_Å": {"Fe–Fe": 3.5}, "lowest_mixture_of_other_formulas": [{"formula": "FeNi8", "space_group": "I4/mmm", "share_of_atoms": 0.6, "formation_energy_eV_per_atom": -0.06, "structure_is_from": "Alexandria"}, {"formula": "FeNi3", "space_group": "Pm-3m", "share_of_atoms": 0.4, "formation_energy_eV_per_atom": -0.13, "structure_is_from": "the Materials Project"}], "energy_above_that_mixture_meV_per_atom": 3}, "notes_on_the_results": {"notes": ["The relaxed crystal is itself among the listed phases, one from Alexandria."]}, "run_times": {"relaxation_and_ground_state": ["The learned potential PET-OMat, first guess at the structure, which DFT may not use (6 atoms): 10 s on 4 vCPUs (AMD EPYC).", "r²SCAN single point, 7 runs: from 8 s (6 atoms, 160 k-points, spin-polarised) to 30 s (6 atoms, 1,344 k-points, spin-polarised) on 4 vCPUs (AMD EPYC), summing to 2.0 min.", "r²SCAN single point, 6 runs (spin-polarised): from 12 s (12 atoms, 384 k-points, light settings) to 20 s (24 atoms, 168 k-points, light settings) on 16 vCPUs (AMD EPYC), summing to 92 s.", "r²SCAN relaxation, 2 runs (spin-polarised, 6 steps): 8 s (6 atoms, 576 k-points) and 15 s (12 atoms, 324 k-points) on 16 vCPUs.", "r²SCAN single point (6 atoms, 672 k-points, spin-polarised, light settings): 62 s on 16 vCPUs (Intel Xeon).", "r²SCAN single point with band energies (6 atoms, 1,344 k-points, bands at 532 k-points, spin-polarised): 15 s on 16 vCPUs (AMD EPYC).", "Together these used 60 vCPU-minutes."]}}